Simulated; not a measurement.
{"material": "amorphous SiO₂/largely crystalline HfO₂ with an oxide layer of 75% Gd and 25% Ge", "family": "dipole layers between amorphous silica and largely crystalline hafnia", "design": {"dopant": "Ge", "codopant": "Gd", "share": 75}, "added_cations_1e14_per_cm2": {"Gd": 5.44, "Ge": 1.81}, "method": "Learned potentials made this structure. NEP89 quenched the two films, and PET-MAD relaxed them, and then, with every mass set to 25 u, melted the middle of the stack at 5000 K, held it at 3200 K for 4.5 ps, cooled it to 1400 K in 9 ps and then to 100 K, and relaxed it. r²SCAN in VASP at 420 eV (PAW, Γ point, dipole correction) then relaxed it for up to 12 steps, towards 0.12 eV/Å. Atoms tagged 0 stayed where the potentials put them, and those tagged 2 moved as one body. A threshold shift is the vacuum step of a blank, which is the same stack with a layer of HfO₂, less this stack's. The learned potential is poor for open 4f shells, so it melted Y in place of Gd, and only the DFT relaxation tells the two apart. There Gd is trivalent, with its 4f electrons held in the core, so their levels are left out of the gap. Our DFT code has no PAW file of Eu, Gd or Yb with 4f in the core, so VASP calculated these cells. The undoped ones are our DFT code's.", "check_against_measurements": "This method missed its check: for six elements, differences between mean shifts were 0.32 V off, where 0.25 was allowed and predicting no change gives 0.44. That supports a large change's direction, and not its size. The other quantities are unchecked. Measured with Gd alone, in other stacks: about −0.35 V from a cap of unknown dose, though +0.11 V without the gate's silicon overlayer (Caraveo-Frescas et al., Applied Physics Letters, 2012). No measured shift was compared for Ge.", "limits": "There is no silicon channel, gate metal or fixed charge, and the layer was put at the interface by hand. The potentials have no explicit long-range electrostatics. PET-MAD's energies favour large dipoles more than r²SCAN's do, so it probably exaggerates differences between layers. The slab's free faces can set its gap. The melt's height is fixed by an assumed volume for each oxide, which the added thickness mostly repeats.", "note": "This is one small glass. Its step scatters from glass to glass by 0.6 to 1.2 V, depending on the layer, so only the mean of many is a prediction. A state's shares are of its weight inside VASP's PAW spheres, and another division would give other shares.", "zero_of_the_shifts": "The blank only adds HfO₂ to HfO₂, which should shift nothing, yet its vacuum step lies 0.26 ± 0.05 V from that of the stack with no layer, for an unknown cause. So the zero of these shifts is unsure by about that much, and those from the blank were mostly more negative than the measured ones.", "threshold_shift_of_all_cells_V": {"mean": -0.382, "standard_error": 0.074, "cells": 127, "mean_from_the_stack_with_no_layer": -0.122}, "r2SCAN": {"vacuum_step_hafnia_less_silica_eV": -0.683, "slab_gap_eV": 4.137, "highest_filled_state_shares": {"O": 0.94, "Si": 0.0, "Hf": 0.06, "Gd": 0.0, "Ge": 0.0}, "lowest_empty_state_shares": {"O": 0.16, "Si": 0.0, "Hf": 0.71, "Gd": 0.12, "Ge": 0.02}, "threshold_shift_V": -1.019, "largest_force_left_eV_per_angstrom": 0.09, "dopants": {"Gd": {"effective_coordination_number": 5.34, "oxygen_bond_angstrom": 2.284, "share_of_its_oxygens_on_Si": 0.31, "share_of_its_oxygens_on_Hf": 0.76}, "Ge": {"effective_coordination_number": 3.97, "oxygen_bond_angstrom": 1.759, "share_of_its_oxygens_on_Si": 0.38, "share_of_its_oxygens_on_Hf": 0.5}}, "Si_O_Si_bridges": 41, "oxygens_on_one_Si": 14, "O_O_bonds": 0}, "structure_from_the_learned_potentials": {"cell_angstrom": [10.5, 10.5, 29.0], "elements": "O O O O O Si Si Si Si O Si Si O O O O O O O O Si Si O O Si Si O O O O Si O O Si Si O O Si O O Si Si Si Si O Si O O O O O O Si Si O O O Si O O O O O Si O O O O O Si O O Hf O Hf Hf Hf Hf O O O O O O O O O O O Hf O O O O O O O O O O O O O O Hf Hf Hf O O O O O Hf Hf Hf O O O O O Hf Hf Hf Hf Hf Hf O Hf O Hf Hf O O O O O Hf Hf O O Hf O O O Gd O Gd O Gd Gd O Gd Gd O O O Ge Ge O O O O O O O", "tags": "011010011110010011100101011000111100001111111011100001110000000000111001221111211121211221222121121212211212212121211212122122221122111121222112111111111111111111111", "positions_angstrom": [[1.5, 6.109, 8.52], [0.092, 5.78, 11.995], [2.394, 7.865, 12.004], [9.453, 1.032, 5.193], [7.43, 4.396, 13.042], [4.208, 8.184, 6.198], [9.647, 2.476, 5.988], [7.686, 2.969, 13.805], [2.745, 8.208, 10.476], [3.732, 9.512, 10.537], [7.79, 4.101, 9.474], [3.072, 6.487, 8.386], [7.533, 4.379, 7.889], [8.013, 6.482, 11.65], [8.498, 3.562, 5.574], [2.8, 2.696, 7.512], [2.204, 1.524, 9.86], [6.579, 4.65, 10.448], [6.307, 9.864, 13.101], [9.347, 2.106, 7.551], [7.524, 4.675, 6.302], [9.437, 6.086, 10.956], [7.769, 8.031, 7.631], [5.444, 6.146, 12.352], [6.704, 9.218, 7.661], [0.451, 7.347, 8.792], [6.517, 1.995, 13.192], [3.265, 4.152, 5.427], [8.193, 6.123, 5.918], [9.105, 8.671, 5.391], [1.502, 2.047, 11.307], [8.052, 1.438, 17.778], [9.357, 0.375, 9.632], [6.681, 0.683, 12.261], [9.963, 10.041, 5.704], [0.976, 9.902, 5.185], [5.645, 8.907, 6.476], [2.952, 1.328, 8.376], [5.751, 0.651, 10.946], [2.161, 3.414, 11.824], [6.832, 5.397, 11.879], [6.991, 9.278, 14.463], [9.024, 1.565, 10.658], [3.791, 1.512, 16.465], [9.845, 7.278, 9.95], [2.338, 2.895, 5.955], [8.291, 0.691, 11.854], [3.513, 6.843, 9.921], [7.432, 3.329, 15.39], [3.351, 7.867, 7.551], [0.69, 3.065, 5.823], [9.98, 10.101, 7.326], [4.397, 5.188, 6.066], [4.98, 10.275, 9.814], [5.93, 9.184, 9.103], [3.838, 0.431, 15.243], [5.934, 4.643, 5.862], [2.359, 10.478, 5.8], [3.961, 5.355, 7.634], [3.424, 9.337, 5.378], [2.252, 0.192, 7.432], [2.692, 1.472, 5.205], [4.458, 0.77, 8.64], [8.807, 7.499, 6.524], [10.143, 7.243, 7.388], [4.354, 6.725, 5.451], [1.491, 8.476, 9.436], [9.146, 4.821, 9.952], [7.941, 2.531, 9.925], [9.003, 0.622, 8.108], [7.481, 0.161, 7.678], [2.126, 9.038, 15.713], [3.967, 5.027, 23.387], [5.117, 3.276, 23.811], [0.044, 7.745, 18.925], [8.958, 1.164, 19.678], [0.54, 7.497, 15.094], [10.02, 0.426, 13.854], [10.367, 3.286, 23.815], [10.412, 8.233, 16.92], [1.867, 8.696, 18.332], [9.931, 3.432, 16.832], [2.675, 3.284, 23.762], [1.388, 0.847, 12.498], [5.438, 5.028, 21.998], [1.393, 3.351, 20.108], [9.124, 2.269, 13.749], [5.437, 8.529, 21.995], [10.364, 10.285, 23.81], [4.105, 9.042, 16.282], [7.922, 10.283, 23.761], [7.964, 8.533, 21.804], [5.438, 1.531, 21.992], [1.564, 10.22, 20.281], [2.673, 10.281, 23.758], [7.172, 7.398, 17.414], [1.321, 6.892, 20.178], [2.717, 1.536, 21.803], [6.973, 7.631, 14.286], [2.715, 8.535, 21.798], [5.171, 1.402, 17.4], [5.114, 10.28, 23.808], [5.112, 6.778, 23.81], [4.034, 7.064, 19.852], [5.405, 6.884, 18.384], [1.303, 10.286, 22.285], [5.432, 1.663, 19.357], [7.966, 5.032, 21.806], [10.363, 6.782, 23.811], [9.493, 6.36, 15.108], [7.921, 6.786, 23.761], [4.967, 9.009, 18.228], [6.556, 3.28, 22.286], [0.821, 10.232, 17.258], [1.306, 3.286, 22.287], [0.334, 1.337, 18.635], [6.718, 6.474, 20.019], [7.967, 1.535, 21.804], [9.479, 9.602, 18.91], [7.924, 3.283, 23.762], [0.201, 4.092, 18.539], [3.965, 8.529, 23.384], [9.216, 8.532, 23.389], [7.794, 4.839, 19.674], [6.552, 6.779, 22.286], [9.219, 5.032, 23.39], [2.671, 6.784, 23.754], [3.97, 1.529, 23.386], [9.61, 5.814, 18.946], [2.282, 1.508, 19.626], [6.554, 10.281, 22.285], [0.187, 8.535, 21.999], [4.055, 0.262, 19.904], [6.546, 3.253, 20.15], [0.25, 0.639, 15.615], [3.41, 2.978, 16.041], [9.219, 1.535, 23.39], [3.216, 8.892, 19.798], [0.189, 1.538, 21.999], [2.716, 5.03, 21.801], [1.301, 6.784, 22.282], [4.728, 5.076, 18.092], [2.64, 0.812, 17.543], [0.187, 5.034, 21.997], [7.615, 5.893, 15.846], [8.446, 9.921, 14.583], [3.153, 4.994, 19.64], [1.982, 6.115, 14.578], [7.208, 9.567, 17.818], [2.559, 9.636, 13.513], [3.835, 2.827, 19.504], [2.066, 5.514, 12.442], [3.414, 5.098, 16.217], [10.379, 2.3, 11.049], [4.103, 7.155, 16.725], [0.415, 9.016, 13.736], [5.349, 6.917, 13.956], [8.266, 2.966, 16.924], [5.41, 5.569, 15.031], [7.523, 4.393, 17.684], [7.008, 0.247, 19.812], [1.814, 5.005, 17.863], [9.166, 3.178, 19.685], [4.276, 8.259, 14.215], [6.169, 9.569, 15.828]]}, "structure_after_r2SCAN": {"cell_angstrom": [10.5, 10.5, 29.0], "elements": "O O O O O Si Si Si Si O Si Si O O O O O O O O Si Si O O Si Si O O O O Si O O Si Si O O Si O O Si Si Si Si O Si O O O O O O Si Si O O O Si O O O O O Si O O O O O Si O O Hf O Hf Hf Hf Hf O O O O O O O O O O O Hf O O O O O O O O O O O O O O Hf Hf Hf O O O O O Hf Hf Hf O O O O O Hf Hf Hf Hf Hf Hf O Hf O Hf Hf O O O O O Hf Hf O O Hf O O O Gd O Gd O Gd Gd O Gd Gd O O O Ge Ge O O O O O O O", "tags": "011010011110010011100101011000111100001111111011100001110000000000111001221111211121211221222121121212211212212121211212122122221122111121222112111111111111111111111", "positions_angstrom": [[1.5, 6.109, 8.52], [0.094, 5.817, 11.948], [2.348, 7.93, 11.963], [9.453, 1.032, 5.193], [7.441, 4.496, 12.965], [4.208, 8.184, 6.198], [9.647, 2.476, 5.988], [7.691, 3.05, 13.694], [2.745, 8.247, 10.451], [3.752, 9.535, 10.539], [7.787, 4.139, 9.47], [3.072, 6.487, 8.386], [7.533, 4.379, 7.889], [8.0, 6.57, 11.57], [8.498, 3.562, 5.574], [2.8, 2.696, 7.512], [2.208, 1.527, 9.841], [6.559, 4.7, 10.397], [6.311, 9.939, 13.028], [9.347, 2.106, 7.551], [7.524, 4.675, 6.302], [9.435, 6.15, 10.924], [7.769, 8.031, 7.631], [5.437, 6.252, 12.232], [6.704, 9.218, 7.661], [0.465, 7.372, 8.778], [6.522, 2.092, 13.058], [3.265, 4.152, 5.427], [8.193, 6.123, 5.918], [9.105, 8.671, 5.391], [1.504, 2.105, 11.257], [8.149, 1.512, 17.658], [9.366, 0.406, 9.627], [6.708, 0.746, 12.19], [9.963, 10.041, 5.704], [0.976, 9.902, 5.185], [5.645, 8.907, 6.476], [2.952, 1.328, 8.376], [5.791, 0.695, 10.87], [2.212, 3.448, 11.751], [6.82, 5.487, 11.803], [6.994, 9.341, 14.379], [9.049, 1.615, 10.638], [3.898, 1.542, 16.342], [9.867, 7.35, 9.939], [2.338, 2.895, 5.955], [8.324, 0.722, 11.825], [3.502, 6.859, 9.922], [7.42, 3.362, 15.282], [3.351, 7.867, 7.551], [0.69, 3.065, 5.823], [9.98, 10.101, 7.326], [4.397, 5.188, 6.066], [4.998, 10.281, 9.8], [5.925, 9.166, 9.095], [3.907, 0.472, 15.104], [5.934, 4.643, 5.862], [2.359, 10.478, 5.8], [3.961, 5.355, 7.634], [3.424, 9.337, 5.378], [2.252, 0.192, 7.432], [2.692, 1.472, 5.205], [4.458, 0.77, 8.64], [8.807, 7.499, 6.524], [10.143, 7.243, 7.388], [4.354, 6.725, 5.451], [1.518, 8.508, 9.38], [9.136, 4.891, 9.914], [7.95, 2.577, 9.93], [9.003, 0.622, 8.108], [7.481, 0.161, 7.678], [2.138, 9.13, 15.604], [4.077, 5.11, 23.206], [5.227, 3.359, 23.63], [0.16, 7.797, 18.782], [9.074, 1.262, 19.529], [0.57, 7.583, 14.957], [10.02, 0.495, 13.802], [10.477, 3.368, 23.634], [10.498, 8.242, 16.804], [1.984, 8.729, 18.188], [9.966, 3.541, 16.656], [2.785, 3.366, 23.581], [1.344, 0.943, 12.454], [5.548, 5.11, 21.816], [1.491, 3.424, 19.951], [9.13, 2.35, 13.633], [5.547, 8.612, 21.814], [10.474, 10.367, 23.629], [4.112, 9.102, 16.202], [8.032, 10.366, 23.58], [8.074, 8.615, 21.622], [5.548, 1.613, 21.812], [1.668, 10.299, 20.092], [2.782, 10.363, 23.577], [7.249, 7.471, 17.258], [1.423, 6.942, 20.02], [2.826, 1.618, 21.622], [6.983, 7.705, 14.164], [2.825, 8.617, 21.617], [5.278, 1.427, 17.275], [5.224, 10.362, 23.627], [5.222, 6.86, 23.629], [4.138, 7.15, 19.694], [5.497, 6.962, 18.236], [1.413, 10.368, 22.104], [5.535, 1.747, 19.237], [8.076, 5.114, 21.625], [10.473, 6.864, 23.63], [9.52, 6.49, 14.903], [8.03, 6.868, 23.58], [5.026, 9.07, 18.112], [6.666, 3.362, 22.105], [0.9, 10.281, 17.16], [1.416, 3.368, 22.106], [0.452, 1.488, 18.484], [6.822, 6.558, 19.856], [8.077, 1.618, 21.624], [9.652, 9.713, 18.726], [8.034, 3.366, 23.581], [0.287, 4.107, 18.37], [4.075, 8.611, 23.203], [9.325, 8.615, 23.208], [7.909, 4.934, 19.519], [6.662, 6.862, 22.105], [9.328, 5.114, 23.209], [2.781, 6.867, 23.573], [4.08, 1.612, 23.205], [9.718, 5.855, 18.797], [2.39, 1.59, 19.473], [6.664, 10.363, 22.104], [0.297, 8.617, 21.818], [4.166, 0.348, 19.764], [6.648, 3.34, 19.995], [0.256, 0.693, 15.553], [3.511, 3.003, 15.914], [9.329, 1.617, 23.209], [3.345, 8.979, 19.64], [0.298, 1.621, 21.818], [2.826, 5.112, 21.62], [1.411, 6.866, 22.101], [4.838, 5.158, 17.92], [2.744, 0.822, 17.404], [0.296, 5.116, 21.816], [7.662, 5.935, 15.701], [8.434, 10.015, 14.554], [3.235, 5.079, 19.464], [2.001, 6.2, 14.476], [7.286, 9.672, 17.662], [2.598, 9.765, 13.434], [3.93, 2.886, 19.288], [2.109, 5.569, 12.35], [3.464, 5.148, 16.048], [10.399, 2.384, 10.955], [4.226, 7.222, 16.567], [0.411, 9.133, 13.642], [5.348, 6.998, 13.848], [8.314, 3.032, 16.785], [5.437, 5.597, 14.853], [7.586, 4.448, 17.568], [7.112, 0.326, 19.677], [1.855, 5.077, 17.693], [9.253, 3.256, 19.538], [4.281, 8.334, 14.116], [6.145, 9.615, 15.724]]}, "run_times": ["melt and quench of 2 cells with the learned potential PET-MAD, 64 runs (165 atoms): 3,140 to 6,475 s each on 4 vCPUs (AMD EPYC, Intel Xeon).", "r²SCAN relaxation in VASP, 128 runs (165 atoms): 1,196 to 7,557 s each on 16 vCPUs (AMD EPYC, Intel Xeon).", "HSE06 single point in VASP, 4 runs (165 atoms): 1,632 to 2,377 s each on 16 vCPUs (AMD EPYC)."]}